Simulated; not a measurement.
{"formula": "NaTa3O8", "space_group": "Ibam", "property": "point defect", "of": {"defect": "Ti on Ta's site", "site": ["Ta", "8j", 0.2395, 0.2628, 0]}, "method": {"name": "r²SCAN supercell at one k-point, searched from several starting structures in PBEsol, relaxed in VASP, given its energies by single points in our DFT code, corrected for its size, and set against HSE06's band edges", "program": "VASP 6.6.1 for the supercells' structures, with our DFT code for their energies, our DFT code for the band edges and the permittivity, and pydefect 0.10.1 for the correction", "known_error": "Twenty-four acceptors' levels were 0.26 eV from measured ones on average, and mostly too deep; formation energies were 0.5 eV off for Schottky and Frenkel pairs, nearly all in halides, and a like calculation of neutral oxygen vacancies was 0.8 eV off. All those tests but the oxygen vacancies' had VASP's energies for the supercells, and not our DFT code's. The cells weren't relaxed again in our DFT code, which would usually change the energies only slightly."}, "notes": ["Where Ti has a partly filled d or f shell, its levels are less sure, since r²SCAN misplaces such a shell.", "This Ti has no valence electron left to give once the defect's charge is −1, so at +1 the further holes are on the host's atoms. Only the nearest neighbours are listed, so longer bonds may be left out. In such a compound of Ta, HSE06's gap may be too wide as well as too narrow, and the levels' depths err with it. The edges' error also passes into the formation energies of charged states, and of those with a shallow or localised carrier.", "The remaining notes are on the crystal's structure and ground state.", "A real form can lie above another if it is made at high pressure or temperature. DFT can also misrank two forms, as r²SCAN puts rutile above anatase, and hcp Co above bcc.", "In a wide-gap oxide of Ti, V, Nb, Ta, Mo or W, the gap in r²SCAN is typically 0 to 15% below the measured edge of absorption, by our tests."], "caution": "The crystal's structure or ground state is in some doubt; see the notes after the results.", "values": {"host_band_gap_eV": 4.23, "stable_charges": [1, -1], "transition_levels": [{"charges": "+1/-1", "above_valence_band_eV": null, "below_conduction_band_eV": null}], "formation_energy_with_fermi_level_at_valence_band_top_eV": {"+1": null, "0": 2.04, "-1": 2.89}, "formation_energy_with_fermi_level_in_mid_gap_eV": 0.77, "growth_for_these_energies": {"favours_the_defect": "most", "chemical_potentials_from_elements_at_0_K_eV": {"Ti": -7.78, "Ta": -8.07}, "in_equilibrium_with": ["the phases into which the crystal would decompose, in its place", "O₂ gas at 1000 K and 1 bar", "solid Ta₂O₅ (structure by analogy)", "solid TiO₂ from the Materials Project"]}}, "structure": {"cell": {"a": 7.244, "b": 10.411, "c": 7.024}, "sites": [["Na", "4a", 0, 0, 0.25], ["Ta", "4b", 0.5, 0, 0.25], ["Ta", "8j", 0.2395, 0.2628, 0], ["O", "8j", 0.0112, 0.8272, 0], ["O", "8j", 0.115, 0.4298, 0], ["O", "16k", 0.1947, 0.358, 0.2968]], "relaxed_in": "r²SCAN", "starting_structure": "a measured one from the Crystallography Open Database"}, "ground_state": {"method": "r²SCAN", "program": "our DFT code", "energy_above_hull_meV_per_atom": 8, "magnetic_order": "none"}, "notes_on_the_results": {"notes": ["Charges from +1 to −1 were calculated, in a supercell of 96 atoms whose images lie 10.1 Å apart. There, at one mean-value k-point, away from Γ, VASP relaxed ten defect structures with PBEsol, and then, with r²SCAN, the best at each charge that the defect held. A relaxation stops, often at its first step in the second functional, once it is predicted to gain under 4 meV more in the first or 8 meV in the second, and that gain is counted. One that runs out of steps may have up to 50 meV left. The size correction (after Kumagai and Oba) uses a static permittivity of 22 to 74 by axis. Of two sites it is on the one that is lowest at a charge of −1, by 0.31 eV in PBEsol. Its other charges were started only there, and on another site its levels may differ.", "Aligned by the mean electrostatic potential, HSE06's valence-band top lies 0.71 eV below r²SCAN's, and its conduction-band bottom 0.33 eV above r²SCAN's, whose gap is 3.20 eV with the supercell's settings. These values leave out spin–orbit coupling, which hardly changes the ground state's gap. Unless it is said below, a deep level stays put while those edges move, so its depth changes by that edge's shift.", "The formation energies and levels are from single points in our DFT code with r²SCAN, at the same k-point, on the structures that VASP relaxed: the perfect cell's and the defect's at charges of +1, 0 and −1, and also as the trapped hole distorts it. The elements' energies are our DFT code's too, as the chemical potentials are. The structures, the spins, the orbitals that decide which states count and the relaxation that follows a capture are VASP's. So are r²SCAN's own gap and band edges above.", "At a charge of −1, it has 7 O at 1.90 to 2.52 Å, where Ta had 7 O at 1.93 to 2.33 Å. At a charge of +1, it has 6 O at 1.83 to 2.29 Å, where Ta had 7 O at 1.93 to 2.33 Å (of which 1 O is now 2.82 Å away), and lies 0.3 Å off the site, and one O atom has moved 0.9 Å off its site, and two O have formed a bond of 1.50 Å.", "These energies put the crystal 6 meV per atom above its competing phases of other formulas, which is within the functional's error, so it is taken as level with them, which narrows the chemical potentials' range or fixes them.", "The following capture's numbers are only for information, and aren't settled, since its level may in truth be shallow. At a charge of 0 the defect can capture an electron from the conduction-band bottom, which frees 3.38 eV. The atoms then move, by 2.4 amu^½ Å in mass-weighted distance, and give 0.98 eV to phonons, so the emission peaks at 2.41 eV. Of that relaxation, 0.29 eV is the correction for the cell's size, mostly for the ions' polarisation beyond it. The motion and its forces are only those within the cell. By the forces that set off that motion, the phonons' mean energy is 59 meV, and so the Huang–Rhys factor is 16. That makes the band 0.57 eV wide at half its height in the cold, and 0.63 eV at 300 K. The two states' parabolas cross 1.5 eV up, which is the classical barrier to capture without light. Any error in HSE06's gap passes into these energies. This capture is at the level (0/−1), 0.85 eV above the valence-band top and 3.38 eV below the conduction-band bottom. That isn't among the levels above, since the state at a charge of 0 misses being stable by 0.29 eV where it comes nearest. In that state, with one unpaired electron and 48% of the atoms' spin on one O, it has 6 O at 1.87 to 2.45 Å, where Ta had 7 O at 1.93 to 2.33 Å (of which 1 O is now 2.72 Å away).", "O₂ is taken as no richer than at 1000 K and 1 bar, and all else is at 0 K. With the Fermi level less than 1.34 eV below the conduction-band bottom its energy is below zero, so it would form until it had pushed the Fermi level back.", "With two or more holes, this defect may have a lower structure than the search found, since two O atoms can then bond, and not every pair was tried. So the values that this is likeliest to change aren't given, and the others are for the structures that were found.", "The remaining notes are on the crystal's structure and ground state.", "The crystal lies 8 meV per atom above another structure of this formula, one built by analogy with a form of LiTa₃O₈, in space group C2/c."]}, "run_times": {"this_property": ["Our DFT code, r²SCAN single point, 6 runs: from 17 s (24 atoms, 48 k-points) to 2.2 min (96 atoms, 1 k-point, spin-polarised) on 4 vCPUs (Intel Xeon), summing to 6.2 min.", "Our DFT code, HSE06 single point with band energies (24 atoms, 3×3×3 k-mesh, bands at 3 k-points): 69 s on 16 vCPUs (Intel Xeon).", "Our DFT code, r²SCAN single point with band energies (24 atoms, 4×4×4 k-mesh, bands at 4 k-points): 18 s on 4 vCPUs (Intel Xeon).", "Our DFT code, r²SCAN DFPT Γ-point phonons, permittivity and Born charges with their ground state (24 atoms, 48 k-points, further k-points of its own for the field's response): 2.7 min on 4 vCPUs (Intel Xeon 6975P-C).", "pydefect, finite-size charge corrections, 22 runs: 2 to 6 s each on 4 vCPUs (AMD EPYC), summing to 59 s.", "Our DFT code, r²SCAN single point with band energies (24 atoms, 4×4×4 k-mesh, bands at 14 k-points): 18 s on 4 vCPUs (Intel Xeon).", "Its runs, timed or not, include those on the perfect crystal, and any on an element, but not those behind its hull of competing phases."]}}